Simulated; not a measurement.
{"formula": "C3H5N5O2", "space_group": "C2/c", "property": "effective masses", "method": {"name": "r²SCAN+rVV10 without spin–orbit coupling or phonons, as the bare bands' conductivity masses, averaged over each edge's carriers at 300 K", "program": "The DFT code and BoltzTraP2 26.3.1"}, "notes": ["A carrier's mass is the harmonic mean over directions.", "The distance to the next band is the least at one k-point, among the states within 0.1 eV of the edge.", "Values are capped at 50 mₑ. A heavier mass is only rough, and the interpolation's noise can make it far too light.", "Coordinates of k are in the reciprocal axes of the conventional cell.", "The remaining notes are on the crystal's structure and ground state.", "In a crystal of molecules, the gap in r²SCAN+rVV10 was typically 35 to 45% narrower than by G₀W₀ in our tests."], "values": {"electron_mass_mₑ": 8.9, "electron_masses_by_direction_mₑ": {"along a": 5.6, "along b": 6.3, "normal to the ab plane": "over 50"}, "electron_density_of_states_mass_mₑ": 9.3, "effective_density_of_conduction_states_at_300_K_per_cm3": 7.2e+20, "conduction_bottom_at": "zone-boundary point k = (1, 0, 0)", "distance_to_the_next_conduction_band_eV": 0.0, "hole_mass_mₑ": 15, "hole_masses_by_direction_mₑ": {"along a": 9.8, "along b": 11, "normal to the ab plane": "over 50"}, "hole_density_of_states_mass_mₑ": 15, "effective_density_of_valence_states_at_300_K_per_cm3": 1.5e+21, "valence_top_at": "near k = (0.61, 0.1, 0.07)", "distance_to_the_next_valence_band_eV": 0.0}, "structure": {"cell": {"a": 18.918, "b": 3.853, "c": 15.124, "beta": 92.86}, "sites": [["C", "8f", 0.0833, 0.2275, 0.445], ["C", "8f", 0.1461, 0.2106, 0.7212], ["C", "8f", 0.1839, 0.3383, 0.6413], ["H", "8f", 0.0146, 0.3907, 0.0957], ["H", "8f", 0.0297, 0.1383, 0.3296], ["H", "8f", 0.1596, 0.1949, 0.8488], ["H", "8f", 0.1883, 0.3802, 0.1434], ["H", "8f", 0.2373, 0.2309, 0.6437], ["O", "8f", 0.0945, 0.0228, 0.7168], ["O", "8f", 0.1791, 0.3218, 0.7943], ["N", "8f", 0.0316, 0.2923, 0.3837], ["N", "8f", 0.0887, 0.3668, 0.5262], ["N", "8f", 0.1403, 0.0222, 0.4311], ["N", "8f", 0.1503, 0.2367, 0.5579], ["N", "8f", 0.1819, 0.0341, 0.5033]], "relaxed_in": "r²SCAN+rVV10", "starting_structure": "a measured one from the Crystallography Open Database"}, "ground_state": {"method": "r²SCAN+rVV10", "program": "dft", "energy_above_hull_meV_per_atom": 235, "magnetic_order": "none"}, "notes_on_the_results": {"notes": ["Electrons, whose edge lies at the zone-boundary point k = (1, 0, 0): 5.60 mₑ along a, 6.31 along b and 640 normal to the ab plane, with a harmonic mean of 8.86. Their density-of-states mass, with all bands and valleys, is 9.33 mₑ. Two bands meet at the edge, to within 5 meV.", "The valence band comes within 0.02 eV of its top at the zone-boundary point k = (1, 0, 0) too.", "Holes, whose edge lies at a point near k = (0.61, 0.1, 0.07): 9.80 mₑ along a, 11.3 along b and 130 normal to the ab plane, with a harmonic mean of 15.2. Their band comes within 0.02 eV of that edge at the zone-boundary point k = (1, 0, 0), where the gap counts as direct. Their density-of-states mass, with all bands and valleys, is 15.0 mₑ. At the edge's own wavevector, the next band lies 0.06 eV lower. Among the states within 0.1 eV of the edge, that vertical distance falls to zero.", "The remaining notes are on the crystal's structure and ground state.", "Its volume ends 9% smaller and its cell's b ends 13% shorter than in the measured structure from which it began. The calculation leaves out thermal and zero-point expansion."], "on_the_method": {"known_error": "We have no test on crystals of molecules or on bands as narrow as its electrons' and holes', whose masses depend strongly on the functional, and whose real carriers often hop as small polarons."}}, "run_times": {"this_property": ["r²SCAN+rVV10 single point with band energies, 5 runs (60 atoms, 20 k-points): from 4 s (bands at 1 k-point) to 2.9 min (bands at 320 k-points) on 16 vCPUs, summing to 6.3 min.", "BoltzTraP2, band interpolation and Boltzmann transport (60 atoms, 8 bands, 173 irreducible k-points): 5 s on 4 vCPUs (AMD EPYC).", "Together these used 1.7 vCPU-hours."]}}